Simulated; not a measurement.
{"property": "hyperfine couplings of a paramagnetic defect, as ESR and ENDOR would see them", "host": "germanium", "formula": "Ge", "defect": "P on a site of Ge next to a vacancy of Ge", "symbol": "P_Ge–v_Ge", "charge": 0, "spin_S": "1/2", "method": "Every coupling is calculated by DFT, and not measured, in the plane-wave PAW program VASP 6.6.1 (a patched build), with the tensors as in Szász, Hornos, Marsman and Gali (Phys. Rev. B 88, 075202). Each is under its method's name: the screened hybrid HSE06; DD-PBE0, an unscreened hybrid with a share of 1/ε∞ = 0.065 of exact exchange (with ε∞ from HSE06 in our DFT code); the meta-GGA r²SCAN; or the GGA PBEsol. With less exact exchange a trapped carrier tends to spread further. The cell has 216 sites, on the measured lattice (at 298 K, doi:10.1107/S0021889875010965), with one mean-value k-point, a cutoff of 280 eV and the PAW files Ge_GW and P_GW. The starting structure and the spin came from an earlier search over sites, shapes and spins, in r²SCAN and HSE06 in our DFT code. HSE06 relaxed it at that spin, aiming at forces under 0.05 eV/Å. Each method was then made self-consistent at that one structure and spin, from HSE06's orbitals. To show the one k-point's error, which is probably smaller in the hybrids, PBEsol was also run on a 2×2×2 Monkhorst–Pack mesh. It leaves out the frozen core's polarisation at Ge and P. No quadrupole coupling is given for Ge, as the field gradient there depends too much on the PAW file or on spin–orbit coupling. The calculation is scalar-relativistic, with no spin–orbit coupling, and so has no g shift and no orbital term. It has no vibrations either. Nuclear spins, moments and abundances are from EasySpin's table, after Stone (IAEA INDC(NDS)-0658 and 0650).", "lab_check": "For nuclei other than transition-metal guests' own, the method passed its check against 73 measured couplings of 45 centres: HSE06's median error in a coupling's size was 7%, with 65 within 30%. DD-PBE0's was 7%, r²SCAN's 10% and PBEsol's 19%. HSE06's median error in 16 measured quadrupole couplings' sizes was 8%, and 58 of 71 centres had the point group of their source's model. Signs weren't checked, and many of the measured values were read from abstracts or from others' tables. Another 8 measured centres have no finished calculation.", "known_error": "In tests in HSE06 on a few centres, the largest coupling of the atom with the most spin changed by up to 7% in a cell twice as large (5 centres, in SiC, AlN, Si₃N₄ and HfO₂), by up to 3% with a higher cutoff and finer grids (9 centres), and by under 1% when relaxed further (10). In the first two of those tests, weaker couplings changed by up to 11% and 6%. All of those were at the Γ point. For five more centres in smaller cells of InGaZnO₄, In₂O₃ and ZnO, three of them at a mean-value point, the higher cutoff and finer grids changed none by over 4%. In narrower gaps the spin reaches further, and the errors are larger: for Se⁺ in Si, in PBEsol, 512 sites on a mesh changed the nearest Si's coupling by about 20%, and a weaker one by over a factor of two. Each PAW file was tested on a few small radicals or free ions, against all-electron X2C in PySCF in the same functional, with the coupling's operator by our own code. Each isotope below has VASP's error in a for the worst test with s-like spin, and for the worst with pure p or d spin, whose a comes from polarisation alone, where there was such a test. Those errors are percentages of the all-electron HSE06 value, and a positive one lies on the side away from zero. With p or d spin, much of r²SCAN's and PBEsol's difference from HSE06 in a is this error in the core's treatment, so b and the atoms' spins compare the functionals more fairly. The field gradients weren't tested in that way. Quadrupole couplings of B, Zn, Ga, Ge and In may be somewhat off. Searching 61 defects again, with three times the random moves, found a lower state at 7 of their 183 stable charges (4%).", "definitions": "Couplings are for H = S·A·I, with the state's whole spin S, and include the sign of the isotope's magnetic moment. The isotropic part a is the contact term. The axial part b is half of the dipolar principal value of largest size, so an axial tensor has a + 2b along its axis and a − b across it. At g = 2, 28.0 MHz splits a line by 1 mT. Vzz is the electric field gradient's principal value of largest size, and η is |Vxx − Vyy|/|Vzz|. In the methods other than HSE06, b and Vzz are from the principal values whose axes lie nearest to HSE06's. An atom's spin is the net spin, in electrons, of all the space that is nearer to it than to any other atom, so a vacancy's is shared among its neighbours. The parts by angular momentum are those within its PAW sphere, which misses much of a diffuse orbital and can take in some of a neighbour's. Places are in Å from the defect's middle. They and the axes are in the Cartesian frame of the primitive cell below. A small v is a vacancy.", "notes": ["In HSE06 14% of the net spin lies on the half of the cell's atoms that are furthest from the defect and from its main spins, so its couplings probably depend on the cell's size.", "In PBEsol on the mesh a level is partly filled, or a filled one lies above an empty one, so there the state isn't a gapped ground state at this spin.", "In PBEsol the largest coupling of the atom with the most spin differs between the one k-point and the mesh by 56% of the larger, so the other methods' values may be rough too."], "structure_in_HSE06": {"in_words": "One P lies on a 4-fold site of Ge, with 3 Ge at 2.38 Å. A 4-fold site of Ge is empty, 2.34 Å from the P.", "atoms_as_element_x_y_z_spin": ["P -0.67 -0.68 0.68 0.01", "Ge -0.41 2.00 -1.82 0.04", "Ge 1.83 2.01 0.41 0.04", "Ge 1.98 -0.57 -1.97 0.34", "Ge 0.56 -2.12 2.11 0.00", "Ge -2.11 -2.12 -0.56 0.00", "Ge -2.11 0.56 2.11 0.01"]}, "spin_on_all_atoms_by_element": {"HSE06": {"Ge": 0.99, "P": 0.01}, "DD-PBE0": {"Ge": 0.99, "P": 0.01}, "r²SCAN": {"Ge": 0.99, "P": 0.01}, "PBEsol": {"Ge": 0.99, "P": 0.01}, "PBEsol on the mesh": {"Ge": 0.98, "P": 0.02}}, "isotopes": {"³¹P": {"I": "1/2", "γ/2π_MHz/T": 17.251, "natural_abundance_percent": 100.0, "tests_on_radicals": {"with s-like spin": {"all_electron_a_in_HSE06_MHz": 1159, "VASP's_error_percent": {"HSE06": 2, "r²SCAN": -4, "PBEsol": 3}}, "with pure p spin": {"all_electron_a_in_HSE06_MHz": 131, "VASP's_error_percent": {"HSE06": 14, "r²SCAN": -21, "PBEsol": 31}}, "VASP's_error_in_b_in_HSE06_percent": -1}}, "⁷³Ge": {"I": "9/2", "γ/2π_MHz/T": -1.49, "Q_barn": -0.19, "natural_abundance_percent": 7.73, "tests_on_radicals": {"with s-like spin": {"all_electron_a_in_HSE06_MHz": -209, "VASP's_error_percent": {"HSE06": 1, "r²SCAN": -2, "PBEsol": 1}}, "with pure p spin": {"all_electron_a_in_HSE06_MHz": -60.2, "VASP's_error_percent": {"HSE06": -3, "r²SCAN": -14, "PBEsol": 0}}, "VASP's_error_in_b_in_HSE06_percent": 1}}}, "about_the_shells": "No symmetry was imposed on the runs. The approximate point group has those of the crystal's operations that keep the nearby atoms within 0.07 Å (0.2 Å in a flexible network, if its bonds match), and the main spins and their couplings within 15%, in HSE06 or on a mesh if one was run. Spins and tensors are averaged over it, since the supercell and its k-point often have less symmetry than the defect. Where they split like nuclei by more than that, the group found is too low. A shell is the nuclei of one element that lie about as far from the defect's middle and whose principal values match within about 5% of the largest, by symmetry or by chance. Its values are their mean, and its place, neighbours and axis are those of one of them. Only the defect's own atoms, those with the most spin and the most strongly coupled are given, and none that lies nearly as close to the defect's image in the next cell. The values are for one frozen structure, whose spin can be gathered on fewer atoms than ESR finds. A real centre that hops or tunnels between like distortions shows their average, and one on another of the host's sites may differ.", "approximate_point_group": "Cs", "shells": [{"nucleus": "³¹P", "count": 1, "role": "the defect's own", "caution": "Some of these results are doubtful; see the notes after them.", "place_Å": "-0.67 -0.68 0.68", "from_the_nearest_atom_with_the_most_spin_Å": 3.75, "neighbours": "3 Ge at 2.38 Å", "spin_on_each_atom": {"HSE06": 0.006, "DD-PBE0": 0.006, "r²SCAN": 0.005, "PBEsol": 0.006, "PBEsol on the mesh": 0.022}, "spin_in_its_sphere_in_HSE06": {"d": 0.001}, "isotropic_a_MHz": {"HSE06": 1.77, "DD-PBE0": 1.26, "r²SCAN": 9.35, "PBEsol": 1.44, "PBEsol on the mesh": 36.6}, "axial_b_MHz": {"HSE06": 0.4, "DD-PBE0": 0.03, "r²SCAN": 0.34, "PBEsol": -0.09, "PBEsol on the mesh": 6.95}, "principal_values_in_HSE06_MHz": [2.56, 1.48, 1.27], "axis_of_b_in_HSE06": "0.55 0.62 -0.55", "notes_on_the_results": {"caution": ["Between the one k-point and the mesh, PBEsol differs by over a third in this shell's largest hyperfine coupling, so every method is rough there."]}}, {"nucleus": "⁷³Ge", "count": 1, "role": "the one with the most spin in HSE06", "caution": "Some of these results are doubtful; see the notes after them.", "place_Å": "1.98 -0.57 -1.97", "neighbours": "3 Ge at 2.46 to 2.48 Å", "spin_on_each_atom": {"HSE06": 0.336, "DD-PBE0": 0.253, "r²SCAN": 0.297, "PBEsol": 0.205, "PBEsol on the mesh": 0.095}, "spin_in_its_sphere_in_HSE06": {"s": 0.05, "p": 0.148, "d": -0.001}, "isotropic_a_MHz": {"HSE06": -176, "DD-PBE0": -138, "r²SCAN": -154, "PBEsol": -120, "PBEsol on the mesh": -52.9}, "axial_b_MHz": {"HSE06": -15.5, "DD-PBE0": -11.5, "r²SCAN": -14.1, "PBEsol": -8.99}, "principal_values_in_HSE06_MHz": [-207, -160, -160], "axis_of_b_in_HSE06": "-0.56 0.61 0.56", "notes_on_the_results": {"caution": ["Between the one k-point and the mesh, PBEsol differs by over a third in this shell's largest hyperfine coupling, so every method is rough there."]}}, {"nucleus": "⁷³Ge", "count": 2, "place_Å": "-0.41 2.00 -1.82", "from_the_nearest_atom_with_the_most_spin_Å": 3.51, "neighbours": "3 Ge at 2.47 to 2.56 Å", "spin_on_each_atom": {"HSE06": 0.042, "DD-PBE0": 0.04, "r²SCAN": 0.038, "PBEsol": 0.038, "PBEsol on the mesh": 0.035}, "spin_in_its_sphere_in_HSE06": {"s": 0.009, "p": 0.013, "d": 0.002}, "isotropic_a_MHz": {"HSE06": -32.4, "DD-PBE0": -27.4, "r²SCAN": -31.5, "PBEsol": -24.1, "PBEsol on the mesh": -27.4}, "axial_b_MHz": {"HSE06": -1.7, "DD-PBE0": -1.58, "r²SCAN": -1.6, "PBEsol": -1.47, "PBEsol on the mesh": -1.07}, "principal_values_in_HSE06_MHz": [-35.8, -31.2, -30.2], "axis_of_b_in_HSE06": "-0.61 0.63 -0.47"}, {"nucleus": "⁷³Ge", "count": 2, "caution": "Some of these results are doubtful; see the notes after them.", "place_Å": "-2.07 3.46 -0.67", "from_the_nearest_atom_with_the_most_spin_Å": 5.86, "neighbours": "4 Ge at 2.44 to 2.49 Å", "spin_on_each_atom": {"HSE06": 0.037, "DD-PBE0": 0.034, "r²SCAN": 0.036, "PBEsol": 0.032, "PBEsol on the mesh": 0.017}, "spin_in_its_sphere_in_HSE06": {"s": 0.003, "p": 0.021}, "isotropic_a_MHz": {"HSE06": -10.2, "DD-PBE0": -8.28, "r²SCAN": -10.7, "PBEsol": -7.49, "PBEsol on the mesh": -4.1}, "axial_b_MHz": {"HSE06": -2.24, "DD-PBE0": -2.08, "r²SCAN": -2.23, "PBEsol": -1.93, "PBEsol on the mesh": -0.71}, "principal_values_in_HSE06_MHz": [-14.7, -8.1, -7.86], "axis_of_b_in_HSE06": "-0.59 0.65 0.48", "notes_on_the_results": {"caution": ["Between the one k-point and the mesh, PBEsol differs by over a third in this shell's largest hyperfine coupling, so every method is rough there."]}}, {"nucleus": "⁷³Ge", "count": 2, "caution": "Some of these results are doubtful; see the notes after them.", "place_Å": "4.90 -3.56 -2.10", "from_the_nearest_atom_with_the_most_spin_Å": 4.18, "neighbours": "4 Ge at 2.44 to 2.47 Å", "spin_on_each_atom": {"HSE06": 0.039, "DD-PBE0": 0.035, "r²SCAN": 0.037, "PBEsol": 0.032, "PBEsol on the mesh": 0.016}, "spin_in_its_sphere_in_HSE06": {"s": 0.002, "p": 0.022, "d": 0.001}, "isotropic_a_MHz": {"HSE06": -6.98, "DD-PBE0": -6.07, "r²SCAN": -7.61, "PBEsol": -6.59, "PBEsol on the mesh": -3.32}, "axial_b_MHz": {"HSE06": -2.47, "DD-PBE0": -2.2, "r²SCAN": -2.43, "PBEsol": -1.95, "PBEsol on the mesh": -0.78}, "principal_values_in_HSE06_MHz": [-11.9, -4.64, -4.37], "axis_of_b_in_HSE06": "-0.58 0.64 0.50", "notes_on_the_results": {"caution": ["Between the one k-point and the mesh, PBEsol differs by over a third in this shell's largest hyperfine coupling, so every method is rough there."]}}, {"nucleus": "⁷³Ge", "count": 1, "caution": "Some of these results are doubtful; see the notes after them.", "place_Å": "4.92 -0.74 -4.92", "from_the_nearest_atom_with_the_most_spin_Å": 4.16, "neighbours": "4 Ge at 2.45 to 2.46 Å", "spin_on_each_atom": {"HSE06": 0.035, "DD-PBE0": 0.032, "r²SCAN": 0.034, "PBEsol": 0.029, "PBEsol on the mesh": 0.015}, "spin_in_its_sphere_in_HSE06": {"s": 0.002, "p": 0.02, "d": 0.001}, "isotropic_a_MHz": {"HSE06": -6.74, "DD-PBE0": -5.56, "r²SCAN": -7.15, "PBEsol": -5.18, "PBEsol on the mesh": -2.19}, "axial_b_MHz": {"HSE06": -2.18, "DD-PBE0": -1.95, "r²SCAN": -2.16, "PBEsol": -1.73, "PBEsol on the mesh": -0.72}, "principal_values_in_HSE06_MHz": [-11.1, -4.63, -4.49], "axis_of_b_in_HSE06": "-0.55 0.62 0.55", "notes_on_the_results": {"caution": ["Between the one k-point and the mesh, PBEsol differs by over a third in this shell's largest hyperfine coupling, so every method is rough there."]}}, {"nucleus": "⁷³Ge", "count": 2, "caution": "Some of these results are doubtful; see the notes after them.", "place_Å": "3.45 -2.11 -0.71", "from_the_nearest_atom_with_the_most_spin_Å": 2.48, "neighbours": "4 Ge at 2.44 to 2.48 Å", "spin_on_each_atom": {"HSE06": 0.046, "DD-PBE0": 0.041, "r²SCAN": 0.041, "PBEsol": 0.038, "PBEsol on the mesh": 0.018}, "spin_in_its_sphere_in_HSE06": {"s": 0.002, "p": 0.019, "d": 0.003}, "isotropic_a_MHz": {"HSE06": -6.13, "DD-PBE0": -6.76, "r²SCAN": -7.7, "PBEsol": -7.9, "PBEsol on the mesh": -3.79}, "axial_b_MHz": {"HSE06": -2.45, "DD-PBE0": -2.11, "r²SCAN": -2.29, "PBEsol": -1.85, "PBEsol on the mesh": -0.62}, "principal_values_in_HSE06_MHz": [-11.0, -4.1, -3.26], "axis_of_b_in_HSE06": "-0.59 0.71 -0.38", "notes_on_the_results": {"caution": ["Between the one k-point and the mesh, PBEsol differs by over a third in this shell's largest hyperfine coupling, so every method is rough there."]}}], "agreement_between_methods": {"about": "Each is against HSE06. The overlap is 1 − Σ|s − s′|/Σ(|s| + |s′|) over all atoms, and is 1 where their spins are the same. The counts and the mean are over the shells above that have a principal value of 5 MHz or more in HSE06, and the mean is of the changes' sizes, in the principal value whose axis lies nearest to that of HSE06's largest.", "DD-PBE0": {"overlap_of_the_atoms'_spins": 0.88, "shells_with_the_same_sign_of_a": "6 of 6", "same_strongest_shell": true, "mean_change_in_the_largest_principal_value_percent": 13}, "r²SCAN": {"overlap_of_the_atoms'_spins": 0.93, "shells_with_the_same_sign_of_a": "6 of 6", "same_strongest_shell": true, "mean_change_in_the_largest_principal_value_percent": 6}, "PBEsol": {"overlap_of_the_atoms'_spins": 0.81, "shells_with_the_same_sign_of_a": "6 of 6", "same_strongest_shell": true, "mean_change_in_the_largest_principal_value_percent": 20}}, "host_crystal": {"space_group": "Fd-3m", "primitive_cell_Å": ["0.0000 2.8289 -2.8289", "-2.8285 -2.8288 0.0000", "0.0000 2.8289 2.8289"], "supercell_matrix": [[3, 6, 3], [3, 0, 3], [3, 0, -3]], "nearest_image_Å": 17}, "run_times": ["a rough start in PBEsol or PBEsol+U, an HSE06 relaxation, and the couplings in HSE06 and then in the three other methods, and in PBEsol on a mesh, in VASP (215 atoms): 10,964 s on 32 vCPUs (AMD EPYC)."]}